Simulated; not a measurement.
{"formula": "Rb3RuOF5", "space_group": "I4mm", "property": "effective masses", "method": {"name": "r²SCAN without spin–orbit coupling or phonons, as the bare bands' conductivity masses, averaged over each edge's carriers at 300 K", "program": "The DFT code and BoltzTraP2 26.3.1"}, "notes": ["A carrier's mass is the harmonic mean over directions.", "The distance to the next band is the least at one k-point, among the states within 0.1 eV of the edge.", "The moments are held in their order, which a real crystal may have lost at 300 K. Another order, even of nearly the same energy, can halve or double a heavy mass.", "Values are capped at 50 mₑ. A heavier mass is only rough, and the interpolation's noise can make it far too light.", "The remaining notes are on the crystal's structure and ground state.", "r²SCAN can choose the wrong magnetic order, or give one to a crystal that really has none."], "caution": "Some of these results are doubtful; see the notes after them.", "structure": {"cell": {"a": 6.488, "c": 9.094}, "sites": [["Rb", "2a", 0, 0, 0], ["Rb", "4b", 0, 0.5, 0.2459], ["Ru", "2a", 0, 0, 0.4884], ["O", "2a", 0, 0, 0.2936], ["F", "2a", 0, 0, 0.7127], ["F", "8c", 0.2169, 0.2169, 0.5013]], "relaxed_in": "r²SCAN", "starting_structure": "a calculated one from the Open Quantum Materials Database"}, "values": {"electron_mass_mₑ": 25, "electron_masses_by_direction_mₑ": {"in the ab plane": 19, "along c": "over 50"}, "electron_density_of_states_mass_mₑ": 23, "effective_density_of_conduction_states_at_300_K_per_cm3": 2.8e+21, "distance_to_the_next_conduction_band_of_its_spin_eV": 0.0, "hole_mass_mₑ": 23, "hole_masses_by_direction_mₑ": {"in the ab plane": 15, "along c": "over 50"}, "hole_density_of_states_mass_mₑ": 13, "effective_density_of_valence_states_at_300_K_per_cm3": 1.2e+21, "distance_to_the_next_valence_band_of_its_spin_eV": 0.36}, "ground_state": {"method": "r²SCAN", "program": "dft", "energy_above_hull_meV_per_atom": 36, "magnetic_order": "antiferromagnetic"}, "notes_on_the_results": {"notes": ["Electrons: 18.8 mₑ in the ab plane and 67 along c, with a harmonic mean of 24.7. Their density-of-states mass, with all bands and valleys, is 23.1 mₑ. Two bands of one spin meet at the edge, to within 5 meV.", "Holes: 15.4 mₑ in the ab plane and over 100000 along c, with a harmonic mean of 23.2. Their density-of-states mass, with all bands and valleys, is 13.4 mₑ. At the edge's own wavevector, the next band of its spin lies 0.54 eV lower. Among the states within 0.1 eV of the edge, that vertical distance falls to about 0.36 eV.", "The gap of these bands, 1.56 eV, is well under HSE06's, 3.31, so their edges may be other states than the real ones, or have other shapes.", "The magnetic cell is twice as large as the crystal's primitive cell. That folds the bands, so the next band can be the same one, brought from another wavevector.", "The remaining notes are on the crystal's structure and ground state.", "Without a U, the gap in r²SCAN of a compound with moments on an open d shell can be several times too narrow.", "The ground state leaves out spin–orbit coupling, which is strong on Ru, and can change or remove the moments, and with them the order and any gap."], "on_the_method": {"known_error": "We have no test on magnets or on bands as narrow as its electrons' and holes', whose masses depend strongly on the functional, and whose real carriers often hop as small polarons."}}, "run_times": {"this_property": ["r²SCAN single point with band energies, 5 runs (20 atoms, 96 k-points, spin-polarised): from 14 s (bands at 24 k-points) to 2.4 min (bands at 320 k-points) on 16 vCPUs, summing to 5.5 min.", "BoltzTraP2, band interpolation and Boltzmann transport (20 atoms, 10 bands, 75 irreducible k-points): 3 s on 4 vCPUs (AMD EPYC).", "Together these used 88 vCPU-minutes."]}}